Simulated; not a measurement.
{"formula": "Y2NbIr4Ga3", "space_group": "P-4m2", "property": "relaxed structure and formation energy", "method": {"name": "r²SCAN", "program": "dft", "known_error": "On alloys and other crystals with few anions or none in our tests, it missed measured formation enthalpies by 0.05 eV per atom and volumes by 1.5% on average. Its competing phases and elements may have used any of our builds. Put on one zero, their energies agreed within 0.13 meV per atom in nine of ten, but about one magnetic run in fifty ended in another state."}, "notes": ["A learned potential took the relaxation's first steps, and DFT finished it. No distortion of lower symmetry was looked for, except any that an order of spins or orbitals brings, so the crystal may be unstable against one.", "The values with spin–orbit coupling rest on a further run, with no atom moved. All the others leave it out.", "The hull is built from a list of measured and predicted phases of these elements, in the same method. Most of those were relaxed by a learned potential and then loosely by DFT, which in a few left the potential's cell as it was.", "In our tests the cohesive energies of 22 transition metals missed by 0.4 eV per atom on average, and a compound carries its elements' errors in proportion.", "The states at the Fermi level are averaged over about 0.1 eV.", "A label such as Ir1 counts that element's sites, in the structure's order.", "Our list of phases has no other structure of this formula, so none was compared."], "structure": {"cell": {"a": 4.162, "c": 10.636}, "sites": [["Y", "2g", 0, 0.5, 0.2769], ["Nb", "1a", 0, 0, 0], ["Ir", "1c", 0.5, 0.5, 0.5], ["Ir", "1d", 0, 0, 0.5], ["Ir", "2g", 0, 0.5, 0.8592], ["Ga", "1b", 0.5, 0.5, 0], ["Ga", "2g", 0, 0.5, 0.6261]], "relaxed_in": "r²SCAN", "before_relaxation": {"source": "a calculated one from the Alexandria database", "space_group": "P-4m2", "cell": {"a": 4.181, "c": 10.757}, "sites": [["Y", "2g", 0, 0.5, 0.2731], ["Nb", "1a", 0, 0, 0], ["Ir", "1c", 0.5, 0.5, 0.5], ["Ir", "1d", 0, 0, 0.5], ["Ir", "2g", 0, 0.5, 0.8586], ["Ga", "1b", 0.5, 0.5, 0], ["Ga", "2g", 0, 0.5, 0.6271]]}}, "values": {"formation_energy_eV_per_atom": -0.776, "energy_above_hull_meV_per_atom": 56, "cohesive_energy_eV_per_atom": 5.94, "band_gap_eV": 0.0, "states_at_fermi_level_per_eV_per_atom": 0.62, "unenhanced_sommerfeld_coefficient_mJ_per_K2_per_mol_of_atoms": 1.46, "density_g_per_cm3": 11.25, "volume_Å3_per_atom": 18.43, "magnetic_order": "none", "formation_energy_with_spin_orbit_eV_per_atom": -0.77, "band_gap_with_spin_orbit_eV": 0.0, "states_at_fermi_level_with_spin_orbit_per_eV_per_atom": 0.61, "dimensions_of_bonding": 3, "is_polar": false, "nearest_neighbours_Å": {"Ir–Ga": 2.48, "Nb–Ir": 2.56, "Y–Ga": 3.12}, "neighbours": {"Y": "7 Ga (4 at 3.12, 2 at 3.61 and 1 at 3.71 Å), 8 Ir (4 at 3.16 and 4 at 3.28 Å) and 2 Nb at 3.61 Å", "Nb": "4 Ir at 2.56 Å, 4 Ga at 2.94 Å and 4 Y at 3.61 Å [distorted cuboctahedron]", "Ir1 and Ir2": "4 Ga at 2.48 Å, 4 Ir at 2.94 Å and 4 Y at 3.16 Å [distorted cuboctahedron]", "Ir3": "3 Ga (1 at 2.48 and 2 at 2.56 Å), 2 Nb at 2.56 Å and 4 Y at 3.28 Å", "Ga1": "4 Ir at 2.56 Å, 4 Nb at 2.94 Å and 4 Y at 3.61 Å [distorted cuboctahedron]", "Ga2": "5 Ir at 2.48 Å and 4 Y at 3.12 Å"}, "shortest_distances_of_other_pairs_Å": {"Ga–Ga": 3.98}, "lowest_mixture_of_other_formulas": [{"formula": "YIrGa", "space_group": "Pnma", "share_of_atoms": 0.514, "formation_energy_eV_per_atom": -0.944, "structure_is_from": "the Materials Project"}, {"formula": "NbIrGa", "space_group": "P-62m", "share_of_atoms": 0.171, "formation_energy_eV_per_atom": -0.635, "structure_is_from": "OQMD"}, {"formula": "NbIr3", "space_group": "P6_3/mmc", "share_of_atoms": 0.171, "formation_energy_eV_per_atom": -0.687, "structure_is_by_analogy": true}, {"formula": "Y2Ir3Ga5", "space_group": "Ibam", "share_of_atoms": 0.143, "formation_energy_eV_per_atom": -0.843, "structure_is_from": "Alexandria"}], "energy_above_that_mixture_meV_per_atom": 56}, "notes_on_the_results": {"notes": ["The formation energy is relative to hcp Y (ferromagnetic in r²SCAN, unlike the real metal; the moments lower that metal by about 40 meV per Y atom), bcc Nb, fcc Ir and α-Ga.", "The NbIr₃ in the mixture lies 9 meV per atom below a measured form, which is in space group Pm-3m (COD 1538111).", "No lower state came from starting with parallel or opposed spins."]}, "run_times": {"relaxation_and_ground_state": ["The learned potential PET-MAD, first guess at the structure, which DFT may not use (10 atoms): 12 s on 4 vCPUs (AMD EPYC).", "r²SCAN single point, 8 runs (10 atoms): from 11 s (196 k-points, light settings) to 24 s (196 k-points, spin-polarised, light settings) on 4 vCPUs (AMD EPYC), summing to 2.3 min.", "r²SCAN single point, 3 runs (20 atoms, spin-polarised, light settings): from 18 s (100 k-points) to 28 s (128 k-points) on 16 vCPUs (AMD EPYC), summing to 68 s.", "r²SCAN relaxation (10 atoms, 196 k-points, 5 steps): 28 s on 4 vCPUs (AMD EPYC).", "r²SCAN single point with band energies (10 atoms, 256 k-points, bands at 126 k-points): 13 s on 16 vCPUs (AMD EPYC).", "r²SCAN single point with density of states (10 atoms, 147 k-points, 1,176-point k-mesh for the density of states): 26 s on 4 vCPUs (AMD EPYC).", "r²SCAN+SOC single point with density of states (10 atoms, 147 k-points, 1,176-point k-mesh for the density of states): 32 s on 16 vCPUs (AMD EPYC).", "Together these used 44 vCPU-minutes."]}}